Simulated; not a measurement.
{"formula": "SbOF", "space_group": "Pnma", "property": "doping limits", "method": {"name": "r²SCAN+rVV10 supercells of the charged native defects, at one k-point, corrected for their size, and set against HSE06's band edges", "program": "VASP 6.6.1, with our DFT code for the band edges and the permittivity, and pydefect 0.10.1 for the correction", "known_error": "Where two crystals' limits differed by 0.75 eV or more, the one with the lower value had reached the higher measured carrier density in 26 of 26 p-type pairs, mostly against three oxides, and 36 of 47 n-type ones, and in wide gaps the limits can be too hopeful by 0.7 eV or more."}, "notes": ["The limits are from vacancies of Sb, O and F; interstitial Sb, O and F; the antisites F on O, F on Sb, O on Sb, Sb on F, Sb on O and O on F. Net charges are in brackets, with any spin. With its electrons paired, each is taken at its usual charges, or, if it has none, at growing charges of both signs, up to one that is too great for it, and beyond 4 only as far as its ions' full charges lead. Unpaired electrons are tried where one of those states has a level for them. A listed state needn't be the defect's stable one anywhere in the gap, and at a high charge may include carriers that the host traps beside it. The supercell has 48 atoms, and its images lie 9.8 Å apart. There, at one mean-value k-point, away from Γ, VASP relaxed 77 defect structures with PBEsol, and then, with r²SCAN+rVV10, each defect's best at each charge that it held. A relaxation stops, often at its first step in the second functional, once it is predicted to gain under 4 meV more in the first or 8 meV in the second, and that gain is counted. One that runs out of steps may have up to 50 meV left. The size correction (after Kumagai and Oba) uses a static permittivity of 7 to 44 by axis.", "A limit is the Fermi level at which the first of these native defects costs nothing, and says nothing of whether a dopant dissolves or is shallow. The growth may be as rich in F as the element is at 0 K, and isn't limited by the hot gas.", "The remaining notes are on the crystal's structure and ground state.", "The gap in r²SCAN+rVV10 is typically 20 to 30% too narrow, by our tests."], "caution": "Some of these results are doubtful; see the notes after them.", "values": {"host_band_gap_eV": 4.18, "p_type_limit_above_valence_band_eV": 1.1, "growth_for_these_limits": "the best for each doping"}, "structure": {"cell": {"a": 8.861, "b": 4.074, "c": 5.36}, "sites": [["Sb", "4c", 0.0718, 0.25, 0.2188], ["O", "4c", 0.4426, 0.25, 0.5891], ["F", "4c", 0.2666, 0.25, 0.0428]], "relaxed_in": "r²SCAN+rVV10", "starting_structure": "a measured one from the Crystallography Open Database"}, "ground_state": {"method": "r²SCAN+rVV10", "program": "our DFT code", "energy_above_hull_meV_per_atom": 0, "magnetic_order": "none"}, "notes_on_the_results": {"notes": ["Aligned by the mean electrostatic potential, HSE06's valence-band top lies 0.38 eV below r²SCAN+rVV10's, and its conduction-band bottom 0.31 eV above r²SCAN+rVV10's, whose gap is 3.50 eV with the supercell's settings. These values leave out spin–orbit coupling, which narrows the ground state's gap by 0.03 eV. The chemical potentials are bounded by the crystal's competing phases, calculated in our DFT code with r²SCAN+rVV10 at 0 K, and by O₂ at 1000 K and 1 bar, with free energies from CODATA and the NIST-JANAF tables. Any lower form of its own formula is ignored.", "p-type limit: 1.10 eV, counted from the valence-band top into the gap. With the Fermi level there, the O vacancy (2+) costs nothing. This is in the growth that favours p-type doping most, with chemical potentials, counted from the elements at 0 K, of −0.62 eV for Sb, −2.05 eV for O and −3.17 eV for F, in equilibrium with solid Sb₃O₂F₅ from the Materials Project and solid SbO₂ from the Materials Project.", "In that growth, with the Fermi level at the valence-band top, the formation energies, in the order in which the donors would pin it, are −2.20 eV for the O vacancy (2+), −0.96 eV for F on O (+), −0.55 eV for the F vacancy (+), −1.87 eV for Sb on O (5+), −1.42 eV for Sb on F (4+), −0.79 eV for Sb on O (3+), −0.76 eV for interstitial Sb (3+), −0.86 eV for interstitial Sb (4+, spin 1/2), −0.73 eV for Sb on O (4+, spin 1/2), −0.13 eV for Sb on F (3+, spin 1/2), 0.07 eV for interstitial F (+), 0.99 eV for interstitial Sb (2+, spin 1/2), 0.61 eV for the O vacancy (+, spin 1/2), 2.11 eV for Sb on O (2+, spin 1/2), 6.53 eV for O on Sb (3+), 2.59 eV for Sb on F (+, spin 1/2), 6.20 eV for O on Sb (2+, spin 1/2), 3.53 eV for Sb on O (+) and 6.97 eV for O on Sb (+). Where a defect costs more at a greater charge, by these energies it never takes that charge with the Fermi level in the gap. For interstitial Sb (5+), F on Sb (2+), F on Sb (4+), Sb on F (2+), a lower form of Sb on F (4+), a lower form of Sb on O (+), a lower form of Sb on O (2+, spin 1/2) and a lower form of Sb on O (4+, spin 1/2) there is only a rough estimate from PBEsol, by which each would pin the Fermi level later. Around the O vacancy (2+), its 3 nearest Sb (at first 2.01 to 2.16 Å away) move about 0.2 Å outwards.", "n-type limit: 1.68 eV, counted from the conduction-band bottom into the gap. With the Fermi level there, O on F (−) costs nothing. This is in the growth that favours n-type doping most, with chemical potentials, counted from the elements at 0 K, of 0.00 eV for Sb, −2.46 eV for O and −3.37 eV for F, in equilibrium with elemental Sb and solid Sb₃O₂F₅ from the Materials Project.", "In that growth, with the Fermi level at the conduction-band bottom, the formation energies, in the order in which the acceptors would pin it, are −1.68 eV for O on F (−), −1.45 eV for interstitial F (−), −3.33 eV for the Sb vacancy (3−), −4.22 eV for F on Sb (4−), −0.46 eV for the F vacancy (−), −0.63 eV for Sb on F (2−), −0.89 eV for F on Sb (3−, spin 1/2), −0.18 eV for the F vacancy (2−, spin 1/2), −0.06 eV for the Sb vacancy (2−, spin 1/2), −0.08 eV for O on Sb (3−), 0.64 eV for interstitial O (−, spin 1/2), 1.41 eV for Sb on O (2−, spin 1/2), 1.21 eV for Sb on F (−, spin 1/2), 2.63 eV for O on Sb (2−, spin 1/2), 2.89 eV for F on Sb (2−), 1.71 eV for Sb on O (−), 5.79 eV for O on Sb (−) and 6.01 eV for F on Sb (−, spin 1/2). Where a defect costs more at a greater charge, by these energies it never takes that charge with the Fermi level in the gap. For interstitial O (2−), a lower form of F on Sb (2−), O on Sb (5−), Sb on F (4−), Sb on F (3−) and Sb on O (3−) there is only a rough estimate from PBEsol, by which each would pin the Fermi level later. O on F (−) has 1 Sb at 1.92 Å, where F had 1 Sb at 1.97 Å, and lies 0.4 Å off the site.", "HSE06 often falls short in a gap this wide. DD-RSH-CAM, a hybrid whose exact exchange follows the crystal's screening in r²SCAN, puts the band edges 5.2 eV apart, by our DFT code and without spin–orbit coupling. In oxides that is often 0.5 eV or more too wide. With its edges in place of HSE06's, the same defects would give a p-type limit of 1.75 eV and an n-type limit of 2.07 eV. In our tests on four oxides and nitrides, published n-type limits lay within about 0.2 eV of DD-RSH-CAM's, and three p-type ones between the two hybrids'.", "A hole or an electron in a wide orbital that is made of a band's own states is taken to move with that band's edge from r²SCAN to HSE06. The formation energies above include that change, which is 0.31 eV for the F vacancy (2−, spin 1/2) and 0.38 eV for F on Sb (3−, spin 1/2)."]}, "run_times": {"this_property": ["Our DFT code, r²SCAN single point, 2 runs (12 atoms): 7 s (48 k-points) and 9 s (180 k-points) on 4 vCPUs (AMD EPYC).", "Our DFT code, r²SCAN single point with band energies, 4 runs (12 atoms): from 9 s (48 k-points, bands at 6 k-points) to 19 s (48 k-points, bands at 84 k-points) on 4 vCPUs (AMD EPYC), summing to 52 s.", "Our DFT code, HSE06 single point with band energies (12 atoms, 32 k-points, bands at 3 k-points): 36 s on 16 vCPUs (AMD EPYC).", "Our DFT code, r²SCAN DFPT Γ-point phonons, permittivity and Born charges with their ground state (12 atoms, 48 k-points, further k-points of its own for the field's response): 24 s on 16 vCPUs (AMD EPYC).", "pydefect, finite-size charge corrections, 119 runs: 2 to 5 s each on 4 vCPUs, summing to 4.7 min.", "Our DFT code, r²SCAN DFPT permittivity and Born charges with their ground state (12 atoms, 48 k-points, further k-points of its own for the field's response): 11 s on 16 vCPUs (AMD EPYC).", "Our DFT code, RPA@r²SCAN dielectric matrix at one q-point with its ground state (12 atoms, 4 k-points, 807 empty bands, 150 eV screening cutoff): 17 s on 16 vCPUs (AMD EPYC).", "Our DFT code, DD-RSH-CAM single point (12 atoms, 32 k-points): 39 s on 16 vCPUs (AMD EPYC).", "Our DFT code, DD-RSH-CAM's screened stand-in single point with band energies (12 atoms, 32 k-points, bands at 3 k-points): 56 s on 16 vCPUs (AMD EPYC).", "Its runs, timed or not, include those on the perfect crystal, and any on an element, but not those behind its hull of competing phases."]}}